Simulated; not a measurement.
{"defect": "interstitial O", "place": "0.1 Å into the amorphous SiO₂ from interface 1, 4H-SiC(11-20) under SiO₂", "stack": "SiO₂ on 4H-SiC(11-20)", "series": ["interstitial O in a stack of SiO₂ on 4H-SiC(11-20), by its depth at interface 1, 4H-SiC(11-20) under SiO₂"], "model": "The clean cell has 247 atoms and is 10.7 × 10.1 Å in the plane. It repeats 15 Å of 4H-SiC and 11 Å of amorphous SiO₂, with no vacuum. In the plane the 4H-SiC has r²SCAN's lattice constant (a = 3.078 Å). The film is one small, fully bonded network of about 2.2 g/cm³, which stands in for the glass. Interface 1 has seven Si–O, four C–Si and three C–O bonds to the film. Interface 2 has seven Si–O, five C–Si and two C–O bonds to the film. The cell is one of 48 networks that were annealed by switching bonds under a model of springs, with four H atoms on chosen sorts of site. The learned potential PET-MAD relaxed the lowest, and r²SCAN chose among eight for a low energy, a clean gap, a small field in the channel and a usual density. The cell was aged until 47 anneals and pushes with PET-MAD proposed nothing that r²SCAN put 0.01 eV lower. r²SCAN then relaxed its atoms and its period. A real interface has many local structures, and this is only one.", "method": "Plane-wave PAW DFT in our DFT code, with waves that fade out about a cutoff of 510 eV and end at 561, the one k-point (¼, ¼, ¼) and 0.01 eV of Gaussian smearing. The meta-GGA r²SCAN and the screened hybrid HSE06 each relaxed all the atoms, at a fixed lattice. The learned potential PET-MAD, which knows no charge, relaxed 122 starts near this site and proposed 32 forms. Rough neutral single points, and then the relaxed states' orbitals, suggested which charges could be stable with the Fermi level between about -1.6 and 4.7 eV on HSE06's scale below. No charge past ±4 was tried, nor past ±2 in a cell that differs from the clean one only by an O atom or an added H. r²SCAN relaxed the likeliest forms, and some that were built by rule, with the charge +1, 0, −1 or −2. In each charge that it held, it also relaxed any new form among the lowest two that another learned potential found from those forms and 32 or more distortions. That search had two rounds, whose starts and forms are counted together, repeats included. The second had more and other distortions, and handed up to twice as many forms to r²SCAN. Where the added atom had taken a like atom's site, the atoms were numbered anew so that the interstitial comes last, if that centred the model of the images better or let a lower form at the same place count. HSE06 relaxed the lowest of them and further starts, with the charge +1, 0, −1 or −2. Each charge's lowest state was then solved again, in every functional, with a free spin and a search for lower electronic states. A charge counts only if it stays at the defect. Its periodic images are removed by this study's own solution of Komsa and Pasquarello's model, with a Gaussian charge and a fitted dipole between layers of calculated permittivity, lined up at the far atoms. As a check, HSE06 relaxed each state again in a cell of twice the area, without that search. A layer's band edges are calculated apart, in the same functional on a k-mesh, and lined up by the potential at its inner atoms. They are the bulk material's, and lack a thin layer's confinement, though a monolayer's are those of the lone sheet. A crystal's have r²SCAN's shift from spin–orbit coupling, which nothing else has, and a glass's lie in the tails of its bands. No energy has vibrations or temperature.", "known_errors": "Against 10 measured levels of dangling bonds at Si and SiC under SiO₂, HSE06 was 0.58 eV off on average (28% of the gap). That failed our check, as it did no better between like cases than predicting no change. On Si its +1/0 levels were on average 0.31 eV too low (28%), and its 0/−1 levels 0.13 eV too high (12%). On SiC those of a C adatom over a second-layer C, which may not be the measured centre, were 2.01 eV too high (62%). On the hollow site, which was tried afterwards, its +1/0 level was 0.43 eV too low (13%), and its 0/−1 level 0.92 eV too high (28%). Against 46 measured levels of main-group defects in bulk crystals, placed in the middle of such stacks' channels, HSE06 gave a value for 43, and was 0.13 eV off on average (7% of the gap). That missed our marks, but beat predicting no change between like cases. Against 24 measured levels of transition metals placed likewise, HSE06 was 0.18 eV off on average (13% of the gap). That passed our check. Against 9 measured levels in insulators, which are less surely assigned, HSE06 gave a value for 7, and was 0.54 eV off on average (8% of the insulator's calculated gap), mostly too low. That missed our marks, but beat predicting no change between like cases. Against 36 measured valence offsets at insulators, HSE06 was 0.73 eV off on average (36% of their size), mostly too low. That missed our marks, but beat predicting no change between like cases. HSE06's isotropic hyperfine couplings were a median of 22% from 9 measured ones. That missed our marks, but beat predicting no change between like cases. A 4×4 k-mesh moved r²SCAN's formation energies of seven defects by up to 0.03 eV (about 1%) in a stack on Si that is 12 Å wide, and a Si vacancy's by 0.18 eV (about 5%) in one of 11 Å. The search for forms had one round unless the method says two, and it can miss a lower one, above all in a glass. After one round, a harder search put some charge over 0.1 eV lower in r²SCAN in 18 of 70 random defects, by 0.55 eV on average (19% of those formation energies) and up to 1.3. After two, a third round did so in 8 of 50 others, by 0.47 eV on average (23% of those formation energies) and up to 1.0. A state with fewer than two unpaired electrons had our DFT code's light search for lower electronic states, and its standard one lowered none of 180 such states. In 139 defects, VASP's r²SCAN levels on the same structures differed by 0.02 eV on average (0.8% of the first layer's HSE06 gap).", "notes": ["In HSE06's charge −1 and −2 the defect's rebonding has left C158 short of a bond, about 5 Å away and 1.0 Å into the 4H-SiC from interface 1, 4H-SiC(11-20) under SiO₂. In charge −1 an unpaired electron is centred there. A carrier on such an atom counts as staying at the defect, but the place given and the model of the images don't follow it there. ", "A cell of twice the area moves HSE06's energy of charge −2 by +0.22 eV, so the values aren't converged to better than that.", "The defect may have further levels in its own layer's wider gap, since a charge whose orbital lies in the bands of 4H-SiC can't be kept on it here.", "In charge −1 it lies 3.0 Å into the amorphous SiO₂ from interface 1, 4H-SiC(11-20) under SiO₂.", "In charge −2 it lies 2.9 Å into the amorphous SiO₂ from interface 1, 4H-SiC(11-20) under SiO₂."], "conventions": "Edges, levels and orbitals count from each functional's own valence edge of 4H-SiC, where that layer comes nearest to the defect. A formation energy has the Fermi level there, and exchanges atoms with O₂ molecules. Atoms keep their numbers in the clean stack. The near atoms' places count from the defect's centre, with z across the layers. Each is at its periodic image nearest that, so a bond may cross the cell's edge. An IAO charge is an atom's charge in our DFT code's intrinsic atomic orbitals. A distortion includes any shift of whole layers against each other, which so small a cell can exaggerate.", "band_edges_eV": {"HSE06": {"4H-SiC": {"valence": 0.0, "conduction": 3.13}, "amorphous SiO₂": {"valence": -2.4, "conduction": 5.07}}, "HISS": {"4H-SiC": {"valence": 0.0, "conduction": 3.67}, "amorphous SiO₂": {"valence": -2.73, "conduction": 5.81}}, "TASK": {"4H-SiC": {"valence": 0.0, "conduction": 2.96}, "amorphous SiO₂": {"valence": -2.23, "conduction": 6.27}}, "r²SCAN": {"4H-SiC": {"valence": 0.0, "conduction": 2.6}, "amorphous SiO₂": {"valence": -2.0, "conduction": 4.36}}, "G₀W₀ from HSE06, in the bulk crystal, on HSE06's scale, with no like correction to the defect's levels": {"known_error": "G₀W₀'s edges aren't shown to be better than the hybrids'. It has no vertex terms or vibrations, its gap of Si is 1.41 eV, or 26% over the 1.12 measured at room temperature, and a start from r²SCAN made seven crystals' gaps 6 to 15% narrower.", "4H-SiC": {"valence": -0.68, "conduction": 3.01}}}, "lowest held charges as the Fermi level rises through the gap of 4H-SiC": {"HSE06": ["0", "−2"], "HISS": ["0", "−2"], "TASK": ["0", "−1", "−2"], "r²SCAN": ["0", "−1", "−2"]}, "charge_transition_levels": [{"charges": "0/−1", "eV": {"HSE06": 2.28, "HISS": 2.64, "TASK": 1.15, "r²SCAN": 1.53}, "against 4H-SiC": {"in the gap": ["HSE06", "HISS", "TASK", "r²SCAN"]}, "in_HSE06": {"both_charges_can_be_the_lowest": false, "mass_weighted_distortion_angstrom_root_u": 20.9, "note": "The two charges differ in their bonds, so the distortion and any relaxation energy include that rebonding, which may have a barrier.", "from the edges of 4H-SiC, eV": {"over_valence": 2.28, "under_conduction": 0.85}, "from the edges of amorphous SiO₂, eV": {"over_valence": 4.69, "under_conduction": 2.78}, "eV in a cell of twice the area": 2.36}}, {"charges": "0/−2", "eV": {"HSE06": 2.17, "HISS": 2.59, "TASK": 1.39, "r²SCAN": 1.6}, "against 4H-SiC": {"in the gap": ["HSE06", "HISS", "TASK", "r²SCAN"]}, "in_HSE06": {"both_charges_can_be_the_lowest": true, "mass_weighted_distortion_angstrom_root_u": 20.8, "note": "The two charges differ in their bonds, so the distortion and any relaxation energy include that rebonding, which may have a barrier.", "from the edges of 4H-SiC, eV": {"over_valence": 2.17, "under_conduction": 0.97}, "from the edges of amorphous SiO₂, eV": {"over_valence": 4.57, "under_conduction": 2.9}, "eV in a cell of twice the area": 2.28}}, {"charges": "−1/−2", "eV": {"HSE06": 2.06, "HISS": 2.54, "TASK": 1.64, "r²SCAN": 1.67}, "against 4H-SiC": {"in the gap": ["HSE06", "HISS", "TASK", "r²SCAN"]}, "in_HSE06": {"both_charges_can_be_the_lowest": false, "mass_weighted_distortion_angstrom_root_u": 1.7, "from the edges of 4H-SiC, eV": {"over_valence": 2.06, "under_conduction": 1.08}, "from the edges of amorphous SiO₂, eV": {"over_valence": 4.46, "under_conduction": 3.01}, "at the fixed atoms of charge −1": {"vertical_level_eV": 2.61}, "eV in a cell of twice the area": 2.2}}], "U = E(q+1) + E(q−1) − 2E(q), in eV, by q": {"−1": {"HSE06": -0.23, "HISS": -0.1, "TASK": 0.49, "r²SCAN": 0.14}}, "charge_states": [{"charge": "0", "formation_energy_eV": {"HSE06": -0.92, "HISS": -1.24, "r²SCAN": -0.98}, "in_HSE06": {"net_spin_moment_mu_B": 0, "atoms": [{"atom": "O248", "bonds_angstrom": {"C150": 1.413, "Si181": 1.61}, "bond_angles_degrees": [128.0], "iao_charge": -0.67}, {"atom": "C150", "bonds_angstrom": {"O248": 1.413, "Si145": 1.874, "Si149": 1.89, "Si131": 1.891}, "bond_angles_degrees": [96.9, 108.4, 109.1, 111.3, 112.4, 116.7], "iao_charge": -0.59, "iao_charge_in_the_clean_stack": -1.1}, {"atom": "Si181", "bonds_angstrom": {"O218": 1.577, "O215": 1.604, "O248": 1.61, "O206": 1.623}, "bond_angles_degrees": [99.1, 104.7, 107.6, 114.3, 115.0, 115.8], "iao_charge": 1.81, "iao_charge_in_the_clean_stack": 1.65}], "new_bonds_angstrom": {"C150–O248": 1.41, "Si181–O248": 1.61}, "broken_bonds_angstrom": {"C150–Si181": 2.72}, "largest_move_of_a_host_atom_angstrom": {"within 5 Å": 0.54, "beyond": 0.33}, "included_correction_for_periodic_images_eV": 0.0, "near_atoms_angstrom": {"O248": [0.0, 0.0, 0.0], "C150": [-0.84, -0.5, -1.03], "Si181": [1.04, -0.82, 0.92], "O218": [0.38, -0.56, 2.33], "Si131": [0.17, 0.17, -2.48], "O213": [0.39, 2.45, 0.4], "O215": [2.45, -0.11, 0.67], "Si145": [-2.5, 0.36, -0.9], "Si149": [-0.84, -2.39, -0.96], "O206": [1.19, -2.39, 0.52], "Si153": [-0.52, 2.7, -0.96], "Si151": [2.93, 0.3, -0.85], "C138": [1.96, -0.42, -2.33], "C156": [0.96, -2.93, -0.81], "H162": [-1.5, -2.84, 0.28], "C132": [0.25, 2.04, -2.48], "C146": [-2.32, 2.23, -0.86]}}, "change of HSE06's formation energy in a cell of twice the area, eV": 0.0, "higher_forms_without_the_electronic_search": {"r²SCAN": [{"eV_higher": 0.84, "net_spin_moment_mu_B": 0, "new_bonds_angstrom": {"C158–O248": 1.5, "Si167–O216": 1.67, "Si185–O191": 1.66, "Si189–O248": 1.66}, "broken_bonds_angstrom": {"C158–Si185": 3.65, "Si167–O191": 2.48, "Si189–O216": 3.68}}, {"eV_higher": 1.27, "net_spin_moment_mu_B": 0, "new_bonds_angstrom": {"C138–O248": 1.43, "Si151–O248": 1.61}, "broken_bonds_angstrom": {"C138–Si151": 2.81}}, {"eV_higher": 2.55, "net_spin_moment_mu_B": 0, "new_bonds_angstrom": {"Si185–O248": 1.65, "O230–O248": 1.45}, "broken_bonds_angstrom": {"Si185–O230": 2.43}}, {"eV_higher": 2.74, "net_spin_moment_mu_B": 0, "new_bonds_angstrom": {"Si185–O248": 1.64, "O216–O248": 1.45}, "broken_bonds_angstrom": {"Si185–O216": 2.55}}, {"eV_higher": 2.84, "net_spin_moment_mu_B": 0, "new_bonds_angstrom": {"Si189–O248": 1.65, "O197–O248": 1.45}, "broken_bonds_angstrom": {"Si189–O197": 2.6}}]}}, {"charge": "−1", "formation_energy_eV": {"HSE06": 1.36, "HISS": 1.4, "r²SCAN": 0.55}, "in_HSE06": {"net_spin_moment_mu_B": 1, "atoms": [{"atom": "O248", "bonds_angstrom": {"Si185": 1.576, "Si167": 1.717}, "bond_angles_degrees": [138.7], "iao_charge": -0.92}, {"atom": "C158", "bonds_angstrom": {"Si151": 1.832, "Si139": 1.832, "Si157": 1.84}, "bond_angles_degrees": [114.2, 117.0, 117.1], "iao_charge": -0.87, "iao_charge_in_the_clean_stack": -1.15}, {"atom": "Si185", "bonds_angstrom": {"O248": 1.576, "O216": 1.63, "O242": 1.638, "O230": 1.648}, "bond_angles_degrees": [102.3, 107.7, 110.5, 110.6, 112.6, 112.7], "iao_charge": 1.79, "iao_charge_in_the_clean_stack": 1.66}], "new_bonds_angstrom": {"Si167–O248": 1.72, "Si185–O248": 1.58}, "broken_bonds_angstrom": {"C158–Si185": 3.26}, "largest_move_of_a_host_atom_angstrom": {"within 5 Å": 1.14, "beyond": 0.34}, "hirshfeld_spins": {"C158": 0.58}, "hyperfine_couplings_MHz": [{"atom": "C158", "isotope": "C-13", "isotropic": 96.2, "principal_values": [29.6, 29.7, 229.4]}, {"atom": "Si151", "isotope": "Si-29", "isotropic": 36.0, "principal_values": [33.3, 36.4, 38.3]}, {"atom": "Si139", "isotope": "Si-29", "isotropic": 34.5, "principal_values": [33.4, 33.8, 36.2]}, {"atom": "C126", "isotope": "C-13", "isotropic": 26.7, "principal_values": [21.8, 22.1, 36.2]}], "localised_orbitals": [{"eV": 2.77, "spin": "down", "filling": 0.0, "share_on_the_near_atoms": 0.73, "largest_shares": {"C158": 0.53}}], "included_correction_for_periodic_images_eV": 0.16, "near_atoms_angstrom": {"C150": [-0.65, -0.48, -0.78], "Si181": [0.59, -0.73, 0.64], "O215": [2.01, 0.04, 0.51], "O218": [-0.08, -0.49, 2.08], "O213": [0.38, 2.31, 0.33], "Si131": [0.21, 0.17, -2.36], "Si145": [-2.37, 0.38, -0.71], "O206": [1.11, -2.3, 0.47], "Si149": [-0.81, -2.39, -0.95], "Si153": [-0.51, 2.71, -1.0], "Si151": [2.86, 0.32, -0.85], "C138": [1.98, -0.42, -2.36], "C156": [0.98, -2.94, -0.83], "C132": [0.29, 2.04, -2.49], "H162": [-1.5, -2.89, 0.25], "O242": [-3.24, 0.16, 0.63], "C146": [-2.29, 2.27, -0.85], "C158": [4.5, -0.47, -1.09], "Si185": [-4.51, 0.83, 1.4], "O248": [-4.14, 1.39, 2.83], "Si157": [4.58, -2.3, -0.97], "Si167": [-3.01, 2.47, 3.54], "O216": [5.16, -0.45, 1.61], "O230": [-5.23, 1.97, 0.45], "Si139": [-5.07, 0.25, -2.38]}}, "change of HSE06's formation energy in a cell of twice the area, eV": 0.07, "higher_forms_without_the_electronic_search": {"r²SCAN": [{"eV_higher": 1.8, "net_spin_moment_mu_B": 1, "new_bonds_angstrom": {"Si185–O248": 1.69}}, {"eV_higher": 1.99, "net_spin_moment_mu_B": 1, "new_bonds_angstrom": {"Si187–O248": 1.65}}]}}, {"charge": "−2", "formation_energy_eV": {"HSE06": 3.42, "HISS": 3.94, "r²SCAN": 2.22}, "in_HSE06": {"net_spin_moment_mu_B": 0, "atoms": [{"atom": "O248", "bonds_angstrom": {"Si185": 1.587, "Si167": 1.69}, "bond_angles_degrees": [143.2], "iao_charge": -0.93}, {"atom": "C158", "bonds_angstrom": {"Si139": 1.773, "Si151": 1.781, "Si157": 1.784}, "bond_angles_degrees": [111.6, 113.5, 114.8], "iao_charge": -1.25, "iao_charge_in_the_clean_stack": -1.15}, {"atom": "Si185", "bonds_angstrom": {"O248": 1.587, "O216": 1.629, "O242": 1.639, "O230": 1.652}, "bond_angles_degrees": [104.0, 104.0, 108.5, 110.3, 111.7, 117.9], "iao_charge": 1.8, "iao_charge_in_the_clean_stack": 1.66}], "new_bonds_angstrom": {"Si167–O248": 1.69, "Si185–O248": 1.59}, "broken_bonds_angstrom": {"C158–Si185": 3.12}, "largest_move_of_a_host_atom_angstrom": {"within 5 Å": 1.13, "beyond": 0.33}, "included_correction_for_periodic_images_eV": 0.4, "near_atoms_angstrom": {"Si181": [0.6, -0.72, 0.62], "C150": [-0.66, -0.48, -0.79], "O215": [2.02, 0.04, 0.49], "O218": [-0.06, -0.49, 2.07], "O213": [0.37, 2.31, 0.33], "Si131": [0.21, 0.16, -2.37], "Si145": [-2.38, 0.38, -0.71], "O206": [1.1, -2.3, 0.46], "Si149": [-0.81, -2.38, -0.95], "Si153": [-0.52, 2.71, -1.01], "Si151": [2.94, 0.28, -0.86], "C138": [1.97, -0.42, -2.37], "C156": [0.98, -2.95, -0.83], "C132": [0.29, 2.04, -2.49], "H162": [-1.51, -2.89, 0.24], "O242": [-3.24, 0.16, 0.63], "C146": [-2.29, 2.27, -0.84], "C158": [4.57, -0.42, -1.0], "Si185": [-4.53, 0.82, 1.4], "O248": [-4.09, 1.43, 2.8], "Si157": [4.58, -2.2, -0.98], "Si167": [-3.0, 2.49, 3.53], "O216": [5.22, -0.46, 1.81], "Si139": [-5.12, 0.22, -2.33], "O230": [-5.23, 2.02, 0.51]}}, "change of HSE06's formation energy in a cell of twice the area, eV": 0.22, "higher_forms_without_the_electronic_search": {"HSE06": [{"eV_higher": 0.29, "net_spin_moment_mu_B": 0, "new_bonds_angstrom": {"Si180–O232": 1.66, "Si188–O248": 1.74, "Si190–O248": 1.57}, "broken_bonds_angstrom": {"Si190–O232": 2.68}}], "r²SCAN": [{"eV_higher": 0.32, "net_spin_moment_mu_B": 0, "new_bonds_angstrom": {"Si180–O232": 1.66, "Si188–O248": 1.75, "Si190–O248": 1.58}, "broken_bonds_angstrom": {"Si190–O232": 2.66}}, {"eV_higher": 1.81, "net_spin_moment_mu_B": 0, "new_bonds_angstrom": {"Si151–O248": 1.65, "Si185–O248": 1.69}, "broken_bonds_angstrom": {"C138–Si151": 2.76}}]}}], "to_add_to_HSE06's_formation_energies_eV": {"with O from amorphous SiO₂ that is in equilibrium with the element Si": 4.29}, "charges_tried_and_not_held": {"HSE06": {"+1": "a hole lay in the stack's own filled states, wholly or in part"}, "r²SCAN": {"+1": "a hole lay in the stack's own filled states, wholly or in part"}}, "agreement_of_the_functionals": {"formation_energies_of_one_sign": "3 of 3"}, "run_times": ["r²SCAN relaxation in our DFT code, 22 runs (247 to 248 atoms): 31 to 611 s each on 16 vCPUs (AMD EPYC, Intel Xeon, Intel Xeon 6975P-C).", "search of the defect's forms with the learned potential PET-MAD, 2 runs (248 atoms): 452 to 836 s each on 16 vCPUs (AMD EPYC, Intel Xeon).", "r²SCAN single point with a search for lower states in our DFT code, 3 runs (247 to 248 atoms): 78 to 453 s each on 16 vCPUs (AMD EPYC, Intel Xeon).", "r²SCAN rough single points on the proposed forms in our DFT code, 8 runs (248 atoms): 50 to 162 s each on 16 vCPUs (AMD EPYC, AMD EPYC 9755, Intel Xeon).", "relaxations with a learned potential, and not DFT, 5 runs (248 atoms): 5 to 16 s each on one shared H100.", "r²SCAN relaxation in our DFT code, 2 runs (247 to 248 atoms): 15 to 21 s each on one H100.", "r²SCAN single point with a search for lower states in our DFT code, 4 runs (248 atoms): 10 to 13 s each on one H100.", "HSE06 relaxation in our DFT code, 2 runs (247 to 248 atoms): 183 to 663 s each on 16 vCPUs (AMD EPYC, Intel Xeon).", "HSE06 single point with a search for lower states in our DFT code (247 atoms): 29 s on one H200.", "HSE06 relaxation in our DFT code, 7 runs (248 to 495 atoms): 14 to 66 s each on one H100.", "HSE06 single point with a search for lower states in our DFT code, 5 runs (248 atoms): 25 to 31 s each on one H100.", "HISS single point with a search for lower states in our DFT code, 2 runs (248 atoms): 45 s each on one H100.", "HISS single point with a search for lower states in our DFT code (247 atoms): 47 s on one H200.", "HISS single point with a search for lower states in our DFT code (248 atoms): 755 s on 16 vCPUs (AMD EPYC).", "TASK single point with a search for lower states in our DFT code, 2 runs (248 atoms): 10 to 15 s each on one H100.", "TASK single point with a search for lower states in our DFT code, 2 runs (247 to 248 atoms): 69 to 182 s each on 16 vCPUs (AMD EPYC, Intel Xeon).", "HSE06 single point with a search for lower states in our DFT code (248 atoms): 1,368 s on 16 vCPUs (Intel Xeon).", "HSE06 relaxation in our DFT code (494 atoms): 749 s on 32 vCPUs (AMD EPYC)."]}